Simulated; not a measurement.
{"formula": "La11Rh4Ga9", "space_group": "Cmmm", "property": "orbital make-up of the electronic states", "method": {"name": "r²SCAN, with Löwdin's projections of the states", "program": "our DFT code", "known_error": "In our tests on 61 crystals, our DFT code and VASP agreed within 0.05 eV on a centre and 1 point on a share nine times in ten, but another choice of orbitals often changes a share by 10 to 60% of itself, and typically moves a centre by 0.1 eV, or by 0.3 for an early metal's d and 0.7 for a metal's p."}, "notes": ["Our DFT code projects the states on free atoms' orbitals, made orthogonal by Löwdin's method, and our own script averages over energy, so counts and shares are approximate.", "A shell's centre is the mean energy of the middle 80% of its filled states, over all its element's atoms, and its marks are the means around their 10% and 90% points. Its count includes its share of the bonds, so a formally empty shell has one too.", "Energies are from the Fermi level, and states are counted down to −12 eV, or −17 for La 5d, Ga 4s and Ga 4p. A shell may have gaps between its marks, so its centre is a mean and needn't be a level. Weight in a distant band can pull a mark far out, and the centre too.", "Densities of states are of both spins, and are converged to about 5%, except beside narrow peaks and in dips. Those at the Fermi level are averaged over about 0.1 eV, so beside a steep edge they take in its tail.", "The rest of the states lies in shells that aren't named, such as most elements' outer s, or in no orbital, as between the atoms. Most metals' empty p shells aren't projected on, so their neighbours' counts and shares take in part of that weight.", "The d shell of La is wide enough to take in part of the neighbours' states, so its weight in the filled states and at the Fermi level can be too high.", "The f shell of La is empty in the free atom, so its count is mixed in from other states, and its weight in the filled states and at the Fermi level depends much on the projection."], "values": {"filled_shells": {"La 5d": {"electrons_per_atom": 2.2, "centre_eV": -2.07, "lower_mark_eV": -5.6, "upper_mark_eV": -0.3}, "La 4f": {"electrons_per_atom": 0.2, "centre_eV": -1.43, "lower_mark_eV": -3.5, "upper_mark_eV": -0.2}, "Rh 4d": {"electrons_per_atom": 8.3, "centre_eV": -2.49, "lower_mark_eV": -3.2, "upper_mark_eV": -1.4}, "Ga 4s": {"electrons_per_atom": 1.2, "centre_eV": -6.0, "lower_mark_eV": -7.1, "upper_mark_eV": -3.4}, "Ga 4p": {"electrons_per_atom": 2.0, "centre_eV": -1.65, "lower_mark_eV": -4.3, "upper_mark_eV": -0.3}}, "states_at_the_fermi_level_per_eV_per_atom": 0.71, "mean_states_per_eV_per_atom_in_ranges_from_the_fermi_level": {"−1.5 to 0 eV": 0.73, "−0.3 to 0 eV": 0.71, "0 to 0.3 eV": 0.61, "0 to 1.5 eV": 0.71}, "shares_at_the_fermi_level_percent": {"La 5d": 44, "Ga 4p": 32, "Rh 4d": 9, "La 4f": 7, "Ga 4s": 1, "the rest": 7}, "states_at_the_fermi_level_per_eV_per_atom_of_its_element": {"La 5d": 0.67, "La 4f": 0.11, "Rh 4d": 0.36, "Ga 4s": 0.025, "Ga 4p": 0.61}}, "structure": {"cell": {"a": 14.386, "b": 21.518, "c": 3.858}, "sites": [["La", "2a", 0, 0, 0], ["La", "4g", 0.3104, 0, 0], ["La", "4i", 0, 0.1667, 0], ["La", "4i", 0, 0.3754, 0], ["La", "8p", 0.2409, 0.173, 0], ["Rh", "8q", 0.1624, 0.3957, 0.5], ["Ga", "2c", 0.5, 0, 0.5], ["Ga", "8q", 0.0958, 0.2698, 0.5], ["Ga", "8q", 0.1521, 0.067, 0.5]], "relaxed_in": "r²SCAN", "starting_structure": "a calculated one from the Alexandria database"}, "ground_state": {"method": "r²SCAN", "program": "our DFT code", "energy_above_hull_meV_per_atom": 41, "magnetic_order": "none"}, "notes_on_the_results": {"notes": ["Within 1.5 eV of the Fermi level the density of states, per eV and atom and averaged over about 0.1 eV, is highest (0.98) at the upper end of that range. Within 1.5 eV of the Fermi level it is lowest (0.49) at +0.45 eV."]}, "run_times": {"this_property": ["Our DFT code, r²SCAN single point with density of states (24 atoms, 81 k-points, 612-point k-mesh for the density of states): 3.6 min on 16 vCPUs (Intel Xeon)."]}}